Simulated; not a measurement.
{"formula": "CdTcF6", "space_group": "R-3", "property": "effective masses", "method": {"name": "r²SCAN without spin–orbit coupling or phonons, as the bare bands' conductivity masses, averaged over each edge's carriers at 300 K", "program": "The DFT code and BoltzTraP2 26.3.1"}, "notes": ["A carrier's mass is the harmonic mean over directions.", "The distance to the next band is the least at one k-point, among the states within 0.1 eV of the edge.", "A density-of-states mass is that of one band with both spins which would hold as many carriers.", "The moments are held in their order, which a real crystal may have lost at 300 K. Another order, even of nearly the same energy, can halve or double a heavy mass.", "Coordinates of k are in the reciprocal axes of the conventional cell.", "The remaining notes are on the crystal's structure and ground state.", "r²SCAN can choose the wrong magnetic order, or give one to a crystal that really has none."], "caution": "Some of these results are doubtful; see the notes after them.", "values": {"electron_mass_mₑ": 4.1, "electron_masses_by_direction_mₑ": {"in the ab plane": 4.2, "along c": 4.0}, "electron_density_of_states_mass_mₑ": 4.4, "effective_density_of_conduction_states_at_300_K_per_cm3": 2.3e+20, "conduction_bottom_at": "zone-boundary point k = (0, 0.5, 1)", "distance_to_the_next_conduction_band_of_its_spin_eV": 0.12, "distance_to_the_conduction_bottom_of_the_other_spin_eV": 0.83, "hole_mass_mₑ": 8.9, "hole_masses_by_direction_mₑ": {"in the ab plane": 11, "along c": 6.6}, "hole_density_of_states_mass_mₑ": 9.3, "effective_density_of_valence_states_at_300_K_per_cm3": 7.1e+20, "valence_top_at": "zone-boundary point k = (0, 0.5, 1)", "distance_to_the_next_valence_band_of_its_spin_eV": 0.0, "distance_to_the_valence_top_of_the_other_spin_eV": 2.48}, "structure": {"cell": {"a": 5.211, "c": 14.716}, "sites": [["Cd", "3a", 0, 0, 0], ["Tc", "3b", 0, 0, 0.5], ["F", "18f", 0.0077, 0.306, 0.5772]], "relaxed_in": "r²SCAN", "starting_structure": "a calculated one from the Alexandria database"}, "ground_state": {"method": "r²SCAN", "program": "dft", "energy_above_hull_meV_per_atom": 0, "magnetic_order": "ferromagnetic", "kind_of_order_is_decided_in_this_method": false}, "notes_on_the_results": {"notes": ["The remaining notes are on the crystal's structure and ground state.", "The magnetic order is undecided, since the lowest states are too close to rank with confidence.", "The gap depends on the order: in r²SCAN and on the same k-points, another state, with opposed spins and no net moment, has a gap that is 0.12 eV wider.", "Without a U, the gap in r²SCAN of a compound with moments on an open d shell can be several times too narrow."], "on_the_method": {"known_error": "We have no test on magnets or on bands as narrow as its electrons' and holes', whose masses depend strongly on the functional, and whose real carriers often hop as small polarons."}}, "run_times": {"this_property": ["r²SCAN single point with band energies, 4 runs (8 atoms, 8×8×8 k-mesh, spin-polarised): from 9 s (bands at 78 k-points) to 20 s (bands at 320 k-points) on 16 vCPUs, summing to 59 s.", "BoltzTraP2, band interpolation and Boltzmann transport (8 atoms, 6 bands, 345 irreducible k-points): 7 s on 4 vCPUs (AMD EPYC).", "Together these used 16 vCPU-minutes."]}}